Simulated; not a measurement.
{"formula": "MgSc2O4", "space_group": "Fd-3m", "property": "quasiparticle band gap", "method": {"name": "G₀W₀ from r²SCAN, without phonons or spin–orbit coupling", "program": "dft", "known_error": "In our tests on 25 oxides such as SnO₂, CaO and LaAlO₃, G₀W₀ from r²SCAN missed 12 measured band gaps by 0.4 eV on average, either way, and lay 0.3 above 13 edges of absorption."}, "notes": ["Excitons absorb light below this gap: by some tens of meV in a covalent semiconductor, by up to several tenths of an eV in an oxide, and by 1 to 4 eV where molecular ions or separate groups, such as NO₂⁻ or VO₄³⁻, hold them.", "The DFT code gives the quasiparticle levels, and our own scripts extrapolate them in plane waves and k-points and interpolate them onto a denser mesh of k-points."], "values": {"band_gap_eV": 6.81, "gap_type": "direct", "valence_top_at": "Γ", "conduction_bottom_at": "Γ", "least_direct_gap_eV": 6.81, "numerical_error_eV": 0.08, "quasiparticle_weight_at_valence_top": 0.77, "quasiparticle_weight_at_conduction_bottom": 0.8, "gap_between_the_same_states_in_r²SCAN_eV": 4.45, "gap_between_the_same_states_with_bare_exchange_eV": 16.2}, "structure": {"origin_choice": 2, "cell": {"a": 8.746}, "sites": [["Mg", "8a", 0.125, 0.125, 0.125], ["Sc", "16d", 0.5, 0.5, 0.5], ["O", "32e", 0.2588, 0.2588, 0.2588]], "relaxed_in": "r²SCAN", "starting_structure": "a calculated one from the Alexandria database"}, "ground_state": {"method": "r²SCAN", "program": "dft", "energy_above_hull_meV_per_atom": 45, "band_gap_eV": 4.46, "magnetic_order": "none"}, "notes_on_the_results": {"notes": ["On 27 k-points, with the screening and the empty bands cut off at 100 eV, G₀W₀'s gap is an unconverged 6.49 eV. Extrapolating the mesh, from 16 and 27 points, changes that by 0.00 eV. Extrapolating the basis, by runs with harder PAW files and cutoffs of up to 260 eV on a coarser mesh, and by a remainder that is fitted to higher cutoffs in small cells, changes it by +0.32 eV. The numerical error is about ±0.08 eV, mostly from the basis."]}, "run_times": {"this_property": ["G₀W₀@r²SCAN quasiparticle energies with their ground state, 6 runs (14 atoms): from 6 s (4 k-points, 436 bands, 100 eV screening cutoff) to 50 s (4 k-points, 1,648 bands, 260 eV screening cutoff) on 4 vCPUs (AMD EPYC), summing to 2.0 min.", "r²SCAN single point with band energies (14 atoms, 4×4×4 k-mesh, bands at 4 k-points): 8 s on 4 vCPUs (AMD EPYC).", "Together these used 8.6 vCPU-minutes."]}}